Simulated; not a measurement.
{"formula": "LaYCu2O2S2", "space_group": "P4mm", "property": "phonon spectrum", "method": {"name": "harmonic phonons by finite displacements in r²SCAN", "program": "The DFT code for the forces and phonopy 4.13 for the interpolation, with our own scripts for the force constants and sums", "known_error": "In our tests of r²SCAN on insulators without moments, the highest optical frequency at Γ, without any longitudinal shift, was typically 1.3% from the measured one (91 crystals) and the entropy at 298 K 1.2% (62), with nine in ten within about 6 and 4%, but one soft polar mode was 30% too low."}, "notes": ["The force constants are from frozen waves at 8 distinct wavevectors, on a superlattice that is at least 11 Å across.", "The LO–TO splitting is from Born charges and ε∞ found by perturbation theory with r²SCAN.", "The optical frequencies at Γ are without the shift of the longitudinal modes.", "The sums over the modes are given whether or not the crystal survives to each temperature, and leave out anharmonicity and thermal expansion.", "An instability between the calculated wavevectors could be missed, as could a weak one to a uniform strain.", "The Debye temperature is that of a Debye spectrum with the same mean frequency, and can lie far from the usual one, which rests on the sound waves.", "The dispersion's lines are in the reciprocal axes of the conventional cell, and run from Γ up to the wave that doubles the primitive cell. A point with * is interpolated, which is least sure for the lowest branches, and can make a real mode imaginary. At ζ = 0 the longitudinal modes have their shift for that direction.", "The remaining notes are on the crystal's structure and ground state.", "r²SCAN binds monovalent Cu in oxides too weakly against divalent Cu and the metal, by about 0.1 eV for each Cu atom in our test against measurement. So it makes Cu₂O unstable against CuO and Cu, though the real one is stable.", "r²SCAN puts Cu's and Ag's filled d levels too high, so such a compound's gap is typically 0.6 to 1.1 eV too narrow, and can close."], "values": {"has_imaginary_modes": false, "highest_frequency_cm-1": 596, "optical_frequencies_at_gamma_cm-1": [56, 56, 74, 74, 86, 103, 129, 129, 149, 149, 180, 225, 226, 226, 290, 336, 346, 346, 487, 504, 504], "highest_longitudinal_frequency_at_gamma_cm-1": 578, "frequencies_at_zone_boundary_cm-1": {"Z": [27, 27, 49, 49, 75, 75, 76, 83, 87, 133, 133, 146, 146, 203, 226, 226, 252, 288, 335, 346, 346, 504, 504, 578], "X": [58, 62, 68, 81, 82, 91, 103, 106, 120, 123, 187, 192, 206, 210, 219, 236, 276, 276, 370, 376, 422, 444, 500, 523], "R": [58, 62, 68, 79, 83, 90, 100, 106, 114, 123, 187, 192, 204, 208, 219, 233, 278, 281, 370, 376, 422, 444, 500, 524], "A": [60, 68, 68, 86, 91, 95, 129, 131, 131, 168, 224, 224, 242, 242, 243, 259, 272, 272, 300, 325, 332, 332, 568, 596], "M": [60, 68, 68, 86, 91, 94, 129, 130, 130, 169, 221, 221, 242, 242, 243, 260, 274, 274, 300, 325, 332, 332, 569, 596]}, "dispersion_cm-1": {"(ζ, 0, 0)": {"ζ = 0": [0, 0, 0, 56, 58, 74, 76, 86, 103, 129, 133, 149, 180, 193, 225, 227, 227, 290, 336, 346, 453, 487, 504, 504], "ζ = 1/8*": [26, 29, 52, 62, 69, 74, 78, 86, 99, 130, 151, 152, 182, 201, 222, 225, 236, 286, 336, 353, 461, 467, 499, 514], "ζ = 1/4*": [45, 55, 70, 72, 77, 81, 87, 95, 106, 128, 162, 181, 193, 209, 219, 220, 254, 281, 340, 372, 433, 479, 485, 522], "ζ = 3/8*": [53, 67, 69, 77, 82, 90, 93, 98, 123, 125, 174, 199, 206, 209, 213, 230, 269, 279, 352, 400, 400, 464, 493, 524], "ζ = 1/2": [58, 62, 68, 81, 82, 91, 103, 106, 120, 123, 187, 192, 206, 210, 219, 236, 276, 276, 370, 376, 422, 444, 500, 523]}, "(ζ, ζ, 0)": {"ζ = 0": [0, 0, 0, 56, 58, 74, 76, 86, 103, 129, 133, 149, 180, 193, 225, 227, 227, 290, 336, 346, 453, 487, 504, 504], "ζ = 1/8*": [37, 45, 59, 64, 76, 77, 86, 86, 96, 147, 148, 166, 183, 206, 220, 235, 235, 283, 331, 346, 454, 480, 484, 527], "ζ = 1/4": [61, 69, 73, 78, 81, 87, 90, 95, 127, 159, 184, 197, 200, 213, 233, 250, 254, 277, 324, 341, 406, 429, 526, 559], "ζ = 3/8*": [61, 69, 70, 87, 87, 92, 107, 120, 137, 165, 212, 216, 229, 230, 242, 258, 269, 274, 314, 334, 356, 357, 558, 586], "ζ = 1/2": [60, 68, 68, 86, 91, 94, 129, 130, 130, 169, 221, 221, 242, 242, 243, 260, 274, 274, 300, 325, 332, 332, 569, 596]}, "(0, 0, ζ)": {"ζ = 0": [0, 0, 0, 56, 56, 74, 74, 86, 107, 129, 129, 149, 149, 225, 227, 227, 233, 290, 336, 346, 346, 504, 504, 578], "ζ = 1/8*": [9, 9, 22, 55, 55, 74, 74, 86, 105, 130, 130, 149, 149, 219, 226, 226, 238, 289, 336, 346, 346, 504, 504, 578], "ζ = 1/4*": [18, 18, 44, 53, 53, 75, 75, 86, 101, 131, 131, 148, 148, 211, 226, 226, 245, 289, 335, 346, 346, 504, 504, 578], "ζ = 3/8*": [24, 24, 51, 51, 63, 75, 75, 87, 92, 133, 133, 146, 146, 205, 226, 226, 250, 288, 335, 347, 347, 503, 503, 578], "ζ = 1/2": [27, 27, 49, 49, 75, 75, 76, 83, 87, 133, 133, 146, 146, 203, 226, 226, 252, 288, 335, 346, 346, 504, 504, 578]}}, "density_of_states": {"bin_width_cm-1": 40, "percent_of_modes": [1, 17, 17, 7, 7, 16, 9, 2, 7, 4, 3, 2, 3, 4, 2]}, "mean_frequency_cm-1": 220, "mean_frequency_by_element_cm-1": {"La": 141, "Y": 173, "Cu": 88, "O": 416, "S": 220}, "debye_temperature_of_the_mean_frequency_K": 423, "widest_gap_cm-1": 10, "branch_groups": [{"branches": 18, "range_cm-1": [0, 290], "kinetic_energy_percent": {"Cu": 33, "S": 33, "La": 16, "Y": 16}}, {"branches": 6, "range_cm-1": [300, 596], "kinetic_energy_percent": {"O": 94}}], "zero_point_energy_meV_per_atom": 41.0, "vibrational_free_energy_meV_per_atom": {"50 K": 40, "100 K": 37, "200 K": 19, "298 K": -8, "600 K": -132, "1000 K": -355}, "vibrational_entropy_J_per_K_mol_atoms": {"50 K": 3.8, "100 K": 10.7, "200 K": 22.3, "298 K": 30.7, "600 K": 47.0, "1000 K": 59.5}, "isochoric_heat_capacity_J_per_K_mol_atoms": {"50 K": 6.9, "100 K": 13.4, "200 K": 19.7, "298 K": 22.1, "600 K": 24.2, "1000 K": 24.7}, "isochoric_specific_heat_at_298_K_J_per_g_K": 0.393, "mean_on_site_force_constant_N_per_m": {"La": 205, "Y": 191, "Cu": 36, "O": 174, "S": 99}, "rms_displacement_along_one_axis_at_298_K_Å": {"La": 0.074, "Y": 0.077, "Cu": 0.145, "O": 0.081, "S": 0.097}, "rms_displacement_along_one_axis_at_0_K_Å": {"La": 0.033, "Y": 0.037, "Cu": 0.059, "O": 0.054, "S": 0.053}, "rms_displacement_by_axis_at_298_K_Å": {"La": {"c": 0.081, "perpendicular to c": 0.07}, "Y": {"c": 0.078, "perpendicular to c": 0.077}, "Cu": {"c": 0.144, "perpendicular to c": 0.145}, "O": {"c": 0.093, "perpendicular to c": 0.075}, "S": {"c": 0.093, "perpendicular to c": 0.098}}}, "structure": {"cell": {"a": 3.898, "c": 8.435}, "sites": [["La", "1a", 0, 0, 0], ["Y", "1b", 0.5, 0.5, 0.285], ["Cu", "2c", 0.5, 0, 0.6387], ["O", "2c", 0.5, 0, 0.1568], ["S", "1a", 0, 0, 0.4778], ["S", "1b", 0.5, 0.5, 0.8089]], "relaxed_in": "r²SCAN", "starting_structure": "a calculated one from the Open Quantum Materials Database"}, "ground_state": {"method": "r²SCAN", "program": "dft", "energy_above_hull_meV_per_atom": 29, "magnetic_order": "none"}, "notes_on_the_results": {"notes": ["The zone's boundary is listed only where a wave doubles the cell. The softest mode there has 35% of its kinetic energy on La, 27% on Y and 22% on Cu, and moves the atoms mostly perpendicular to c."]}, "run_times": {"this_property": ["r²SCAN single point, 13 runs (8 atoms, 256 k-points): 18 to 34 s each on 4 vCPUs (AMD EPYC), summing to 6.6 min.", "r²SCAN single point, 44 runs: from 12 s (16 atoms, 128 k-points) to 49 s (32 atoms, 64 k-points) on 16 vCPUs, summing to 18 min.", "r²SCAN DFPT permittivity and Born charges with their ground state (8 atoms, 128 k-points, further k-points of its own for the field's response): 66 s on 4 vCPUs (AMD EPYC).", "phonopy, phonon spectrum and thermal properties from given force constants (8 atoms): 2 s on 4 vCPUs (AMD EPYC).", "phonopy, phonon density of states from given force constants (8 atoms): 2 s on 4 vCPUs (AMD EPYC).", "phonopy, phonon dispersion from given force constants (8 atoms): 1 s on 4 vCPUs (AMD EPYC).", "Together these used 5.2 vCPU-hours."]}}